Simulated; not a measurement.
{"formula": "Ca4MgRh", "space_group": "C2/c", "property": "surface energy and work function", "of": {"face": "(0 0 1)", "termination": "Ca, with Ca at 0.46 Å and MgRh at 1.17 Å beneath it as cut"}, "method": {"name": "r²SCAN on a slab", "program": "dft", "known_error": "In our r²SCAN tests, work functions were 0.2 eV too low on average and up to 0.7 (37 faces of 16 crystals), and five elements' mean surface energies within 21% of measurement; compounds' are untested."}, "notes": ["The surface stress is rough: in our test on one face of a metal, it went from 0.8 to 1.9 N/m with the mesh and the thickness.", "The cut breaks 15.8 Ca–Ca (3.52 to 3.82 Å), 9.5 Ca–Mg (3.42 to 3.82 Å), 6.3 Ca–Rh (2.89 to 3.06 Å) and 1.6 Rh–Rh (3.16 Å) bonds per nm², for the two new faces together.", "The slab is bare and stoichiometric. A learned potential (PET-OMat) chose its cut and starting positions, from which r²SCAN relaxed it, with its middle held. A reconstruction may have been missed, and no other thickness was tried."], "values": {"surface_energy_J_per_m2": 0.73, "work_function_eV": 2.8, "tensile_surface_stress_averaged_over_directions_N_per_m": 0.4, "outer_atoms_move_out_from_slab_middle_A": {"Ca": 0.12}}, "structure": {"cell": {"a": 9.296, "b": 13.614, "c": 6.317, "beta": 109.39}, "sites": [["Ca", "8f", 0.1049, 0.1632, 0.0543], ["Ca", "8f", 0.2255, 0.4211, 0.3679], ["Mg", "4e", 0, 0.6252, 0.25], ["Rh", "4e", 0, 0.0006, 0.25]], "relaxed_in": "r²SCAN", "starting_structure": "a calculated one from the Alexandria database", "slab": {"atoms": 24, "thickness_A": 11.9, "surface_cell": {"a": 8.24, "b": 8.24, "gamma": 111.3}}}, "ground_state": {"method": "r²SCAN", "program": "dft", "energy_above_hull_meV_per_atom": 29, "magnetic_order": "none"}, "notes_on_the_results": {"notes": ["Another cut of this face gives 0.7 J/m², as the mean of its two sides."]}, "run_times": {"this_property": ["The learned potential PET-OMat, first guess at the structure, which DFT may not use (12 atoms): 12 s on 4 vCPUs (AMD EPYC).", "The learned potential PET-OMat, screening and relaxations of candidate slabs, 3 runs (at most 112 atoms): from 54 s (1 face) to 5.2 min (16 faces) on 16 vCPUs (AMD EPYC), summing to 7.0 min.", "r²SCAN relaxation in a fixed cell, 5 runs (24 atoms, cell with vacuum): from 39 s (24 k-points, 4 steps) to 2.0 min (25 k-points, 5 steps) on 16 vCPUs, summing to 6.0 min.", "r²SCAN single point, 8 runs: from 35 s (24 atoms, 49 k-points, cell with vacuum) to 91 s (24 atoms, 63 k-points, cell with vacuum) on 16 vCPUs, summing to 7.8 min.", "Together these used 5.6 vCPU-hours.", "These runs were for 5 cuts of its faces together."]}}